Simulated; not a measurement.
{"formula": "LaInTe2", "space_group": "R-3m", "property": "band gap", "method": {"name": "HSE06, without phonons or spin–orbit coupling, but for the values that name the coupling", "program": "dft", "known_error": "In our tests on 27 semiconductors to which it gave under 1 eV, HSE06 missed the measured gap by 0.2 eV on average."}, "notes": ["The change that spin–orbit coupling makes to the gap is from HSE06 made self-consistent with it.", "In our tests on 16 gaps under 4 eV, HSE06 with the coupling was 0.2 eV narrower than measured on average, and it can be 1 eV narrower in an ionic crystal.", "Coordinates of k are in the reciprocal axes of the conventional cell.", "The remaining notes are on the crystal's structure and ground state.", "The crystal lies 113 meV per atom above another structure of this formula, one from Alexandria in space group Amm2."], "structure": {"cell": {"a": 4.586, "c": 24.047}, "sites": [["La", "3a", 0, 0, 0], ["In", "3b", 0, 0, 0.5], ["Te", "6c", 0, 0, 0.2563]], "relaxed_in": "r²SCAN+rVV10", "starting_structure": "a calculated one from the Alexandria database"}, "values": {"band_gap_eV": 0.58, "gap_type": "indirect", "valence_top_at": "zone-boundary point k = (0, 0, 1.5)", "conduction_bottom_at": "zone-boundary point k = (0, 0.5, 1)", "least_direct_gap_eV": 1.56, "least_direct_gap_at": "zone-boundary point k = (0, 0, 1.5)", "band_gap_with_spin_orbit_eV": 0.52, "least_direct_gap_with_spin_orbit_eV": 1.46}, "ground_state": {"method": "r²SCAN+rVV10", "program": "dft", "energy_above_hull_meV_per_atom": 113, "band_gap_eV": 0.48, "band_gap_with_spin_orbit_eV": 0.44, "magnetic_order": "none"}, "run_times": {"this_property": ["HSE06 single point with band energies (4 atoms, 108 k-points, bands at 3 k-points): 17 s on 16 vCPUs (AMD EPYC).", "HSE06 single point (4 atoms, 32 k-points): 5 s on 16 vCPUs (AMD EPYC).", "HSE06+SOC single point (4 atoms, 32 k-points): 24 s on 16 vCPUs (AMD EPYC).", "Together these used 12 vCPU-minutes."]}}